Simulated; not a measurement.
{"formula": "KNaC2", "space_group": "Pnma", "property": "Bader charges", "method": {"name": "r²SCAN, with Bader's analysis of the density", "program": "our DFT code", "known_error": "In our tests on over 100 crystals, our DFT code's and VASP's mean charges of an element differed by 0.01 e in the median, and by about 0.3 e at most, in perchlorates, where our DFT code's match a calculation with all the electrons."}, "notes": ["A Bader charge is not an oxidation state: in a salt it's usually smaller, and in an alloy it also counts how the atoms share the space.", "Our own script averages the atoms' charges, and gives any maximum of the density on a bond between two like atoms of a non-metal or metalloid to those atoms.", "The remaining notes are on the crystal's structure and ground state.", "The gap in r²SCAN is typically 20 to 30% too narrow, by our tests."], "structure": {"cell": {"a": 7.358, "b": 5.472, "c": 7.597}, "sites": [["K", "4c", 0.0033, 0.25, 0.1918], ["Na", "4c", 0.1406, 0.25, 0.5987], ["C", "8d", 0.2155, 0.6352, 0.4112]], "relaxed_in": "r²SCAN", "starting_structure": "a calculated one from the Materials Cloud three-dimensional crystals database, as copied in the data set Massive Atomic Diversity"}, "values": {"mean_charges_e": {"K": 0.81, "Na": 0.84, "C": -0.83}, "mean_basin_volumes_Å3": {"K": 21.5, "Na": 9.7, "C": 22.6}}, "ground_state": {"method": "r²SCAN", "program": "our DFT code", "energy_above_hull_meV_per_atom": 133, "magnetic_order": "none"}, "run_times": {"this_property": ["Our DFT code, r²SCAN single point with Bader charges (16 atoms, 128 k-points): 19 s on 4 vCPUs (AMD EPYC)."]}}